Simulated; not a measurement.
{"formula": "Tl3VS4", "space_group": "I-43m", "property": "the band gap in LAK, TASK, mTASK or HLE17, semilocal stand-ins for a hybrid", "method": {"name": "a meta-GGA made for gaps, starting from the crystal as relaxed in r²SCAN+rVV10", "program": "VASP 6.6.1", "settings": {"functional": "LAK"}, "run_in": "LAK", "in_general": "Each meta-GGA is self-consistent on the ground state's structure and magnetic order, without spin–orbit coupling. In our tests against measured gaps, mean errors for s–p semiconductors and wide-gap insulators were: TASK +0.1 and −0.5 eV, mTASK +0.4 and +0.5, LAK −0.2 and −2.4, HLE17 −0.3 and −1.7, and r²SCAN −0.6 and −2.5. All were low for oxides with empty d shells, and TASK averaged −0.7 in oxides and fluorides. VASP gives the levels, and our own scripts find the band edges. Any check in GPAW calls Libxc through a wrapper of our own for LAK and HLE17, and makes some of its PAW files afresh."}, "structure": {"cell": {"a": 7.503}, "sites": [["Tl", "6b", 0, 0.5, 0.5], ["V", "2a", 0, 0, 0], ["S", "8c", 0.1657, 0.1657, 0.1657]], "relaxed_in": "r²SCAN+rVV10", "starting_structure": "a measured one from the Crystallography Open Database"}, "values": {"band_gap_in_LAK_in_eV": 2.27, "excess_of_the_least_direct_gap_over_the_band_gap_in_LAK_in_eV": 0}, "notes_on_the_results": {"notes": ["Band gap in LAK, by VASP, on the structure that r²SCAN+rVV10 gave: 2.27 eV, direct, at N.", "Band gap in r²SCAN+rVV10 itself, by our DFT code in the ground state: 2.11 eV, direct, at N."]}, "run_times": {"this_calculation": ["VASP, LAK ground state and band-edge search (8 atoms, 4×4×4 k-mesh): 2.8 min on 16 vCPUs (Intel Xeon)."]}}